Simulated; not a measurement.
{"material": "amorphous Ge₃₈Se₃₄Te₂₈", "family": "selector and phase-change alloys", "design": {"base": "Te", "second": "Se", "second_percent": 34, "third": "Ge", "third_percent": 38, "fourth": null, "fourth_percent": 0}, "nominal_atomic_percent": {"Ge": 38.0, "Se": 34.0, "Te": 28.0}, "method": "One cell of this glass, which learned potentials quenched from the melt and DFT then relaxed. One cell's values scatter about the glass's. The melts were cooled under a load, which was chosen to bring six trial glasses near their measured densities. So fast a quench leaves more disorder than a real glass has, and the composition may really crystallise or unmix. VASP then calculated the cells in r²SCAN+rVV10 at one k-point, without spin. A cell counts as relaxed if no force is over 0.15 eV/Å. A learned potential proposes how the ions follow a strain or a field, and directions in which it slides are pinned. That can leave one cell's modulus a fifth too high. The moduli are Voigt's averages, an upper bound. Neighbours are counted within 0.4 Å of the sum of their covalent radii but not across four-membered rings, and their means are over the atoms. The mean bond length averages each kind of bond's median. The formation energy is from the elements' crystals and molecules, whose runs had their own cutoff and k-meshes, with no correction. The electrons' responses are plain r²SCAN's. The spectrum is of independent electrons on a finer mesh, with the empty bands raised by HSE06's shift. Tauc's line is fitted where α is 100,000 to 400,000 per cm. The index is at 1550 nm, from that spectrum alone. The index leaves out the defects' absorption, below the Tauc gap or under 0.25 eV in r²SCAN. A nearly gapless cell's index can be a fifth from the others'.", "check_against_measurements": {"summary": "Against measurements on chalcogenide films and glasses, this method's mean error, and its root-mean-square error in a change, were: density 3% low and 4% (32 cases, and 1 with no value); Young's modulus 14% low and 20% (32 cases); index 7% high and 11% (18 cases); dielectric constant κ 4% high and 24% (8 cases, and 2 with no value); Tauc gap 22% low and 29% (27 cases). Over amorphous materials of all sorts, they were 1% high and 2% for 50 bond lengths, and 1% high and 13% for 53 coordination numbers. Between like materials the Tauc gap did no better than predicting no change. There were too few cases to judge dielectric constant κ. No formation energy or thermal conductivity was compared.", "properties": {"density": {"bar": "met", "least_change_taken_as_resolved": "10%"}, "Young's modulus": {"bar": "missed, with an error in a change of 20%, against a bar of 13% and 44% for predicting no change", "least_change_taken_as_resolved": "22%"}, "refractive index": {"bar": "missed, with an error in a change of 11%, against a bar of 3.5% and 22% for predicting no change", "least_change_taken_as_resolved": "13%"}, "mean bond length": {"bar": "missed, with an error in a change of 2.7% among films, against a bar of 2% and 22% for predicting no change", "least_change_taken_as_resolved": "4%"}, "mean coordination number": {"bar": "missed, with an error in a change of 13% (15% among films), against a bar of 10% and 69% for predicting no change", "least_change_taken_as_resolved": "17%"}}, "failed": {"Tauc gap, between like materials": "an error in a change of 29%, against a bar of 9% and 24% for predicting no change"}}, "atoms_in_the_cell": {"Ge": 38, "Se": 34, "Te": 28}, "density_g_per_cm3": 4.917, "youngs_modulus_gpa": 21.479, "mean_coordination": 2.76, "mean_bond_length_angstrom": 2.561, "formation_energy_ev_per_atom": -0.066, "refractive_index": 4.061, "tauc_gap_ev": 0.399, "bulk_modulus_gpa": 17.354, "shear_modulus_gpa": 8.301, "hse06_gap_between_levels_at_gamma_ev": 0.734, "failures": ["It gave no response to a field. Its ε∞ was very uneven or far too large, as a level in the gap can make it, and is left out."], "structure_from_the_learned_potential": {"cubic_cell_side_angstrom": 14.431, "positions_angstrom": {"Ge": [[12.337, 3.191, 12.057], [6.907, 7.706, 2.367], [4.874, 13.585, 6.691], [14.304, 11.424, 9.7], [5.012, 13.795, 13.98], [13.693, 14.13, 7.303], [8.029, 12.937, 13.72], [2.979, 5.029, 5.96], [3.834, 4.666, 2.552], [7.884, 11.241, 2.74], [9.733, 5.811, 12.518], [0.248, 10.087, 1.502], [3.208, 7.204, 14.365], [13.546, 8.561, 7.372], [11.216, 2.512, 4.453], [7.696, 5.691, 10.128], [1.767, 11.807, 0.323], [4.701, 3.819, 9.083], [0.698, 8.097, 4.616], [8.545, 14.286, 6.188], [0.269, 3.941, 3.303], [6.229, 10.947, 8.349], [8.837, 8.541, 7.861], [11.325, 4.318, 0.994], [11.503, 5.877, 6.587], [12.652, 0.357, 10.663], [8.669, 2.289, 7.126], [1.508, 12.076, 6.028], [8.461, 1.171, 3.058], [1.283, 9.097, 12.059], [10.652, 8.894, 2.679], [11.428, 12.236, 14.39], [5.61, 0.524, 8.723], [1.947, 1.275, 14.305], [8.017, 12.938, 10.117], [13.613, 7.087, 13.626], [8.336, 8.814, 5.344], [5.784, 4.766, 13.706]], "Se": [[12.582, 0.065, 0.024], [0.18, 7.711, 1.404], [6.32, 9.474, 4.177], [12.529, 10.393, 8.545], [1.49, 10.38, 3.608], [6.464, 8.655, 8.623], [13.626, 12.816, 5.383], [1.081, 13.186, 8.557], [10.814, 1.352, 11.841], [12.663, 8.473, 5.18], [13.261, 3.654, 14.192], [7.899, 0.808, 9.631], [12.955, 6.521, 8.427], [8.709, 3.108, 4.693], [11.492, 5.175, 11.067], [10.408, 6.424, 0.245], [1.414, 8.64, 6.961], [5.581, 7.094, 13.526], [5.761, 12.193, 10.342], [11.696, 14.094, 8.58], [0.651, 5.267, 5.31], [8.621, 7.547, 11.38], [1.811, 10.109, 9.982], [9.788, 10.545, 4.426], [6.108, 11.715, 0.031], [6.881, 0.488, 13.04], [13.541, 9.52, 12.774], [1.772, 4.099, 1.387], [3.744, 3.31, 4.488], [5.322, 5.94, 9.925], [9.405, 12.172, 11.891], [9.398, 13.188, 1.18], [2.551, 4.292, 8.182], [4.394, 11.257, 6.933]], "Te": [[11.686, 3.076, 7.159], [8.725, 11.953, 7.712], [13.552, 12.666, 11.881], [0.208, 14.085, 1.439], [3.315, 9.83, 13.537], [6.521, 13.734, 4.632], [3.202, 12.425, 2.52], [2.803, 13.57, 12.627], [5.93, 2.655, 7.045], [7.901, 3.872, 12.202], [4.028, 0.647, 1.603], [14.402, 2.225, 6.837], [3.565, 3.62, 13.026], [12.342, 5.224, 3.218], [10.487, 14.185, 4.423], [8.744, 5.783, 7.646], [12.406, 11.183, 2.237], [14.316, 1.385, 3.97], [6.268, 4.005, 1.723], [1.688, 6.547, 12.133], [3.508, 7.215, 3.038], [14.333, 2.369, 10.631], [4.291, 1.802, 10.716], [4.535, 7.084, 5.64], [8.942, 6.677, 3.976], [9.497, 2.529, 0.86], [8.613, 9.368, 0.859], [2.717, 0.168, 5.718]]}}, "structure_relaxed_by_dft": {"cubic_cell_side_angstrom": 14.495, "positions_angstrom": {"Ge": [[12.343, 3.3, 12.036], [7.034, 7.696, 2.326], [4.855, 13.687, 6.729], [14.4, 11.494, 9.857], [5.088, 13.883, 13.97], [13.724, 14.081, 7.322], [8.116, 13.062, 13.833], [2.981, 5.026, 5.931], [3.834, 4.692, 2.516], [7.913, 11.263, 2.832], [9.725, 5.905, 12.579], [0.271, 10.202, 1.616], [3.18, 7.103, 14.436], [13.646, 8.549, 7.559], [11.294, 2.527, 4.464], [7.632, 5.789, 10.198], [1.647, 11.817, 0.183], [4.695, 3.81, 9.121], [0.592, 8.084, 4.68], [8.65, 14.395, 6.39], [0.273, 3.908, 3.292], [6.336, 10.961, 8.291], [8.884, 8.546, 7.866], [11.364, 4.37, 0.938], [11.606, 5.996, 6.64], [12.696, 0.416, 10.671], [8.754, 2.473, 7.188], [1.51, 12.044, 6.059], [8.52, 1.178, 3.144], [1.329, 9.129, 12.159], [10.77, 9.024, 2.63], [11.462, 12.376, 14.47], [5.598, 0.515, 8.762], [1.995, 1.235, 14.205], [8.09, 12.94, 10.223], [13.623, 7.254, 13.741], [8.475, 8.721, 5.327], [5.781, 4.797, 13.673]], "Se": [[12.544, 0.176, 0.04], [0.012, 7.819, 1.493], [6.415, 9.41, 4.238], [12.625, 10.327, 8.81], [1.467, 10.365, 3.765], [6.463, 8.638, 8.438], [13.671, 12.67, 5.453], [1.065, 13.222, 8.61], [10.848, 1.435, 11.826], [12.548, 8.403, 5.449], [13.306, 3.763, 14.16], [7.86, 0.739, 9.695], [13.127, 6.426, 8.488], [8.795, 3.169, 4.745], [11.489, 5.316, 11.106], [10.359, 6.486, 0.265], [1.415, 8.649, 7.034], [5.495, 7.136, 13.507], [5.883, 12.036, 10.383], [11.729, 14.105, 8.622], [0.638, 5.207, 5.32], [8.544, 7.633, 11.478], [1.878, 10.212, 10.127], [9.847, 10.571, 4.442], [6.177, 11.797, 14.436], [7.013, 0.587, 13.235], [13.679, 9.69, 12.905], [1.753, 4.085, 1.381], [3.787, 3.318, 4.457], [5.277, 6.0, 9.861], [9.572, 12.335, 12.028], [9.443, 13.251, 1.269], [2.563, 4.255, 8.135], [4.452, 11.335, 6.926]], "Te": [[11.828, 3.097, 7.116], [8.896, 11.914, 7.836], [13.664, 12.862, 11.985], [0.167, 14.182, 1.36], [3.307, 9.791, 13.737], [6.627, 13.863, 4.762], [3.081, 12.513, 2.413], [2.988, 13.701, 12.485], [5.966, 2.633, 7.098], [7.97, 3.924, 12.189], [4.005, 0.597, 1.527], [0.001, 2.086, 6.801], [3.567, 3.58, 13.071], [12.444, 5.234, 3.159], [10.528, 14.287, 4.498], [8.875, 5.719, 7.833], [12.443, 11.309, 2.272], [14.394, 1.323, 3.878], [6.254, 4.011, 1.644], [1.573, 6.554, 12.201], [3.477, 7.237, 3.011], [14.319, 2.487, 10.57], [4.171, 1.752, 10.718], [4.514, 7.111, 5.614], [9.038, 6.627, 3.894], [9.547, 2.569, 0.844], [8.678, 9.499, 0.866], [2.692, 0.15, 5.695]]}}, "run_times": ["melt and quench on a learned NEP in LAMMPS, and an anneal on PET-MAD-S 1.6, 6 runs (100 atoms): 947 to 1,739 s each on 4 vCPUs (AMD EPYC).", "r²SCAN+rVV10 relaxation in VASP, 6 runs (100 atoms): 485 to 1,305 s each on 16 vCPUs (AMD EPYC, Intel Xeon).", "r²SCAN response to a field in VASP, 4 runs (100 atoms): 1,260 to 3,205 s each on 16 vCPUs (AMD EPYC, Intel Xeon).", "r²SCAN+rVV10 force constants in VASP, 4 runs (100 atoms): 527 to 1,387 s each on 16 vCPUs (AMD EPYC).", "r²SCAN+rVV10 elastic constants in VASP, 6 runs (100 atoms): 683 to 1,441 s each on 16 vCPUs (AMD EPYC, Intel Xeon).", "HSE06 levels in VASP, 4 runs (100 atoms): 238 to 276 s each on 16 vCPUs (AMD EPYC).", "r²SCAN optical spectrum in VASP, 4 runs (100 atoms): 355 to 691 s each on 16 vCPUs (AMD EPYC, Intel Xeon)."]}